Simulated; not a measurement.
{"material": "amorphous Al₂Hf₂O₇ on monolayer MoTe₂", "family": "amorphous insulators on monolayer channels", "design": {"channel": "MoTe2", "host": "Al", "guest": "Hf", "share": 0.5, "nitrogen": 0}, "what": "one cell of amorphous Al₂Hf₂O₇", "formula": "Al20Hf20O70", "method": "Quenched from the melt with the learned potential PET-MAD, which also gave the vibrations, and relaxed with its cell in r²SCAN (our DFT code). The gap with vibrations is from one snapshot, so its difference from the gap at rest is noisy. A gap is at Γ. It passes over one filled level for every 20 anions, and up to as many empty ones that are spread over fewer than ten atoms. The optical permittivity is from r²SCAN in VASP.", "check_against_measurements": {"summary": "This method failed its check, against 20 barriers for holes by photoemission on MoS₂ and WS₂ of one or more layers. A change of insulator was 1.31 eV off (root mean square), where 0.5 was allowed and predicting no change gives 1.28. The values were 1.0 eV off, and the worst, one each of TiO₂ and ZnO, 2.5 eV. Three changes of channel on silica were 0.95 eV off, against 0.57. Six conduction edges by internal photoemission were from 0.4 eV too low to 1.4 eV too high. These figures are from before hydrogen was tethered to the anions in the melt. The channel's gap, which the barrier for electrons subtracts, is unchecked, as are the density, the permittivity and the bonds.", "properties": {}}, "caveats": ["By our own rule, a cell is partly crystallised if its cations' strongest Bragg peak is over half a perfect crystal's. Glassy ones have 0.15 to 0.4 of it, and some lie between.", "The hybrid's gaps of these glasses can miss those of real films by about 2 eV either way. Silica's is 9.9 eV against a measured 8.9 (Afanas'ev and Stesmans, 2000)."], "quench_ps": 14.7, "partly_crystallised": false, "density_g_cm3": 6.527, "optical_permittivity_zz": 3.569, "gap_ev": {"r2scan": 4.743, "hse06": 5.82, "dielectric_dependent_pbe0": 6.867, "dielectric_dependent_pbe0_with_vibrations": 6.683}, "cations": {"Al": {"anions_around": 4.35, "median_bond_angstrom": 1.793}, "Hf": {"anions_around": 6.65, "median_bond_angstrom": 2.139}}, "largest_force_left_ev_angstrom": 0.046, "structure_from_learned_potential": {"lattice_angstrom": [[10.991, 0.0, 0.0], [0.0, 10.991, 0.0], [0.0, 0.0, 10.991]], "sites_fractional": [["Al", 0.1361, 0.9908, 0.7273], ["O", 0.4941, 0.3355, 0.2952], ["O", 0.287, 0.9696, 0.6879], ["Hf", 0.5353, 0.3613, 0.4867], ["O", 0.6627, 0.0729, 0.968], ["Hf", 0.7334, 0.8661, 0.3512], ["O", 0.0309, 0.0569, 0.626], ["O", 0.261, 0.7887, 0.5281], ["Hf", 0.2431, 0.7274, 0.7659], ["O", 0.7484, 0.6722, 0.0808], ["O", 0.2175, 0.6919, 0.1315], ["O", 0.0999, 0.6624, 0.3728], ["O", 0.3886, 0.2278, 0.4789], ["Hf", 0.0026, 0.499, 0.6686], ["O", 0.0491, 0.3471, 0.5708], ["Al", 0.6204, 0.0168, 0.1049], ["O", 0.8687, 0.2229, 0.3586], ["Hf", 0.5531, 0.3719, 0.8555], ["O", 0.4819, 0.7143, 0.1517], ["O", 0.4468, 0.0133, 0.5164], ["Hf", 0.1312, 0.5354, 0.2377], ["O", 0.6469, 0.2325, 0.763], ["O", 0.6827, 0.4658, 0.7671], ["Hf", 0.7399, 0.6136, 0.8694], ["O", 0.3769, 0.6299, 0.6753], ["Al", 0.7872, 0.1655, 0.475], ["O", 0.8058, 0.001, 0.4655], ["Al", 0.6136, 0.0861, 0.8218], ["O", 0.0165, 0.7512, 0.9664], ["Hf", 0.381, 0.118, 0.6559], ["O", 0.087, 0.8376, 0.7449], ["O", 0.8911, 0.8759, 0.263], ["Hf", 0.2215, 0.4156, 0.9409], ["Al", 0.1097, 0.7314, 0.5166], ["Hf", 0.2012, 0.2926, 0.4859], ["O", 0.2362, 0.2444, 0.9874], ["Al", 0.0212, 0.5892, 0.9452], ["Al", 0.3639, 0.4681, 0.6855], ["O", 0.9347, 0.6255, 0.7974], ["O", 0.4359, 0.7764, 0.3799], ["O", 0.4621, 0.9736, 0.1031], ["O", 0.8892, 0.5742, 0.5546], ["Al", 0.9454, 0.2816, 0.2408], ["O", 0.208, 0.3705, 0.3049], ["O", 0.9745, 0.4451, 0.2756], ["Hf", 0.6352, 0.3124, 0.1396], ["Al", 0.3584, 0.8966, 0.4587], ["O", 0.0933, 0.4883, 0.0571], ["O", 0.6462, 0.4936, 0.1878], ["O", 0.9678, 0.6778, 0.1851], ["Al", 0.701, 0.8472, 0.6688], ["Al", 0.93, 0.9546, 0.5589], ["O", 0.1539, 0.1374, 0.4073], ["Al", 0.3473, 0.3457, 0.222], ["O", 0.6244, 0.194, 0.4574], ["O", 0.3736, 0.4401, 0.8433], ["Al", 0.7536, 0.33, 0.6836], ["O", 0.0493, 0.1785, 0.1633], ["O", 0.4852, 0.2836, 0.0298], ["O", 0.537, 0.5517, 0.4753], ["O", 0.3056, 0.4545, 0.5341], ["Hf", 0.864, 0.8322, 0.0752], ["Hf", 0.8318, 0.5486, 0.2048], ["O", 0.955, 0.2283, 0.9303], ["O", 0.48, 0.3575, 0.6652], ["O", 0.8024, 0.7977, 0.8963], ["O", 0.6177, 0.1446, 0.2072], ["O", 0.102, 0.0913, 0.843], ["Hf", 0.1814, 0.0693, 0.2482], ["Al", 0.8574, 0.3484, 0.9673], ["O", 0.3426, 0.1797, 0.2083], ["O", 0.9875, 0.9647, 0.0295], ["O", 0.2273, 0.2119, 0.6558], ["O", 0.1743, 0.5991, 0.8696], ["O", 0.7055, 0.8919, 0.1466], ["Hf", 0.7172, 0.6069, 0.5276], ["O", 0.2777, 0.8246, 0.9128], ["Al", 0.0199, 0.7926, 0.3065], ["Al", 0.4575, 0.8673, 0.2365], ["O", 0.8625, 0.8713, 0.6791], ["Al", 0.9384, 0.7926, 0.803], ["O", 0.127, 0.8923, 0.2348], ["Al", 0.3534, 0.6197, 0.1629], ["O", 0.8891, 0.3734, 0.765], ["O", 0.6969, 0.3385, 0.9677], ["O", 0.6175, 0.967, 0.7214], ["O", 0.2142, 0.0286, 0.0564], ["Hf", 0.1581, 0.8471, 0.0451], ["O", 0.8307, 0.3349, 0.1381], ["O", 0.6825, 0.7957, 0.5133], ["Hf", 0.3728, 0.6289, 0.4739], ["O", 0.5741, 0.9506, 0.3189], ["O", 0.5776, 0.5631, 0.9492], ["O", 0.445, 0.1244, 0.8355], ["O", 0.3413, 0.9718, 0.3136], ["Hf", 0.3736, 0.1282, 0.0128], ["O", 0.6899, 0.6883, 0.7062], ["O", 0.317, 0.5744, 0.3116], ["Al", 0.0564, 0.1172, 0.0008], ["O", 0.1294, 0.6267, 0.632], ["O", 0.8758, 0.5116, 0.9823], ["Al", 0.5997, 0.6191, 0.0965], ["O", 0.7053, 0.4058, 0.5415], ["O", 0.7631, 0.6569, 0.3436], ["O", 0.1137, 0.384, 0.7966], ["Hf", 0.0151, 0.2262, 0.7315], ["O", 0.0102, 0.8457, 0.4706], ["O", 0.3331, 0.4671, 0.1099], ["Hf", 0.4861, 0.1191, 0.3506], ["O", 0.8419, 0.2035, 0.6228]]}, "structure_after_r2scan": {"lattice_angstrom": [[11.283, 0.012, -0.006], [0.012, 10.79, 0.013], [-0.006, 0.013, 10.928]], "sites_fractional": [["Al", 0.1373, 0.9956, 0.7243], ["O", 0.4933, 0.3374, 0.2985], ["O", 0.2844, 0.9529, 0.6969], ["Hf", 0.5388, 0.3597, 0.4895], ["O", 0.6688, 0.0754, 0.9667], ["Hf", 0.7333, 0.8666, 0.3492], ["O", 0.0311, 0.0603, 0.624], ["O", 0.2571, 0.7865, 0.5147], ["Hf", 0.2409, 0.7367, 0.7647], ["O", 0.7448, 0.6729, 0.0757], ["O", 0.2175, 0.6904, 0.1379], ["O", 0.0935, 0.6595, 0.3666], ["O", 0.3969, 0.2258, 0.4862], ["Hf", 0.003, 0.4995, 0.6685], ["O", 0.0549, 0.3401, 0.5774], ["Al", 0.6217, 0.0171, 0.102], ["O", 0.8704, 0.2216, 0.3622], ["Hf", 0.5535, 0.3854, 0.8536], ["O", 0.479, 0.7112, 0.147], ["O", 0.4393, 0.0016, 0.5113], ["Hf", 0.1319, 0.5283, 0.2391], ["O", 0.6412, 0.2374, 0.7617], ["O", 0.6878, 0.473, 0.7626], ["Hf", 0.7446, 0.618, 0.8713], ["O", 0.3725, 0.6373, 0.6741], ["Al", 0.7843, 0.1664, 0.4765], ["O", 0.8058, 0.0004, 0.4684], ["Al", 0.6124, 0.0892, 0.8229], ["O", 0.017, 0.7523, 0.9669], ["Hf", 0.3856, 0.098, 0.6595], ["O", 0.0842, 0.8412, 0.7461], ["O", 0.8888, 0.8835, 0.2657], ["Hf", 0.2202, 0.4177, 0.9392], ["Al", 0.1109, 0.7291, 0.5099], ["Hf", 0.2079, 0.2855, 0.4979], ["O", 0.2376, 0.2433, 0.9841], ["Al", 0.0227, 0.5888, 0.9441], ["Al", 0.3632, 0.4736, 0.6881], ["O", 0.9346, 0.6259, 0.7974], ["O", 0.4344, 0.7713, 0.3721], ["O", 0.468, 0.9745, 0.0972], ["O", 0.8847, 0.568, 0.5575], ["Al", 0.941, 0.2795, 0.2401], ["O", 0.2068, 0.364, 0.3111], ["O", 0.9734, 0.4443, 0.2698], ["Hf", 0.635, 0.3128, 0.1333], ["Al", 0.3519, 0.8918, 0.4429], ["O", 0.0955, 0.4893, 0.0577], ["O", 0.6472, 0.4942, 0.1865], ["O", 0.9584, 0.6856, 0.1817], ["Al", 0.7046, 0.8545, 0.6654], ["Al", 0.931, 0.956, 0.5579], ["O", 0.1721, 0.126, 0.4153], ["Al", 0.3474, 0.3508, 0.2325], ["O", 0.625, 0.1886, 0.4562], ["O", 0.3706, 0.4433, 0.8453], ["Al", 0.7522, 0.3321, 0.6866], ["O", 0.0507, 0.1812, 0.1661], ["O", 0.4907, 0.2847, 0.021], ["O", 0.5389, 0.5535, 0.4778], ["O", 0.3026, 0.4536, 0.5393], ["Hf", 0.866, 0.836, 0.0766], ["Hf", 0.8311, 0.5491, 0.2005], ["O", 0.9505, 0.2246, 0.9342], ["O", 0.4858, 0.3758, 0.6671], ["O", 0.8082, 0.8031, 0.8969], ["O", 0.6156, 0.1452, 0.2062], ["O", 0.0987, 0.0918, 0.8438], ["Hf", 0.1839, 0.0727, 0.2478], ["Al", 0.8552, 0.349, 0.9637], ["O", 0.3455, 0.1837, 0.2076], ["O", 0.9901, 0.9668, 0.0332], ["O", 0.2408, 0.1985, 0.6614], ["O", 0.1701, 0.5999, 0.8648], ["O", 0.7078, 0.8928, 0.1467], ["Hf", 0.7165, 0.6061, 0.5323], ["O", 0.2745, 0.8205, 0.9191], ["Al", 0.014, 0.7962, 0.3059], ["Al", 0.4603, 0.8655, 0.2293], ["O", 0.8625, 0.876, 0.6796], ["Al", 0.94, 0.7963, 0.8032], ["O", 0.1228, 0.8953, 0.2381], ["Al", 0.3517, 0.6182, 0.1653], ["O", 0.885, 0.3737, 0.7713], ["O", 0.6984, 0.3473, 0.9634], ["O", 0.6155, 0.9724, 0.7164], ["O", 0.2162, 0.0277, 0.0579], ["Hf", 0.1552, 0.8454, 0.0487], ["O", 0.826, 0.3304, 0.1379], ["O", 0.6833, 0.7968, 0.5129], ["Hf", 0.3766, 0.6273, 0.474], ["O", 0.5731, 0.9468, 0.3167], ["O", 0.5784, 0.5675, 0.9446], ["O", 0.4471, 0.1138, 0.8379], ["O", 0.3429, 0.968, 0.299], ["Hf", 0.3737, 0.1302, 0.0133], ["O", 0.6949, 0.6953, 0.7086], ["O", 0.3185, 0.5643, 0.3138], ["Al", 0.0568, 0.1182, 0.0026], ["O", 0.1261, 0.6269, 0.6293], ["O", 0.8804, 0.5132, 0.9873], ["Al", 0.5994, 0.6203, 0.0941], ["O", 0.7059, 0.4016, 0.5398], ["O", 0.7632, 0.6577, 0.3432], ["O", 0.1058, 0.3799, 0.8025], ["Hf", 0.0044, 0.2244, 0.7375], ["O", 0.0091, 0.8442, 0.4711], ["O", 0.3307, 0.4636, 0.1103], ["Hf", 0.4874, 0.118, 0.35], ["O", 0.8378, 0.2025, 0.6267]]}, "run_times": ["r²SCAN and HSE06 on the channel in our DFT code, 2 runs (3 to 12 atoms): 17 to 235 s each on 16 vCPUs (AMD EPYC, Intel Xeon).", "melt, quench and vibrations of the glass with PET-MAD, 6 runs (110 atoms): 1,183 to 3,055 s each on 4 vCPUs (AMD EPYC, Intel Xeon).", "r²SCAN relaxation of the glass in our DFT code, 6 runs (110 atoms): 103 to 421 s each on 16 vCPUs (AMD EPYC, Intel Xeon).", "levels of the glass in our DFT code, once with HSE06 and twice with dielectric-dependent PBE0, 6 runs (110 atoms): 289 to 497 s each on 16 vCPUs (AMD EPYC).", "melt and quench of the film with PET-MAD, 16 runs (166 atoms): 999 to 2,696 s each on 4 vCPUs (AMD EPYC, Intel Xeon).", "relaxation of the sheet on the film with PET-MAD and D3, 16 runs (202 atoms): 389 to 1,817 s each on 4 vCPUs (AMD EPYC, Intel Xeon).", "r²SCAN+rVV10 relaxation of the stack in our DFT code, 16 runs (202 atoms): 135 to 577 s each on 16 vCPUs (AMD EPYC, Intel Xeon)."]}